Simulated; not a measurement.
{"formula": "CaSeO4", "space_group": "Cmce", "property": "infrared spectrum", "method": {"name": "r²SCAN, from the harmonic vibrations at Γ and the Born charges", "program": "dft", "known_error": "In our tests of r²SCAN on 200 measured infrared and Raman lines of 41 crystals, half of the frequencies were within 1.6% and nine in ten within 7%, soft ones worst, but no intensity was compared with a measurement."}, "notes": ["By symmetry, the optical modes are 11Ag + 7B1g + 7B2g + 11B3g, seen in Raman spectra alone; 10B1u + 10B2u + 6B3u, seen in infrared spectra alone; and 7Au, seen in neither.", "The lines are at their harmonic, transverse frequencies. Stability away from Γ wasn't calculated. Intensities are areas, averaged over directions and for a mole of the formula as it's written. A relative one has the largest as 100, and is null where symmetry forbids the line. Brackets give the direction of the field that is absorbed. Only the main shares of the kinetic energy are given. A line with no motion named may still stretch bonds.", "The remaining notes are on the crystal's structure and ground state.", "The gap in r²SCAN is typically 20 to 30% too narrow, by our tests."], "caution": "Some of these results are doubtful; see the notes after them.", "values": {"infrared_active_lines": 26, "strongest_line_cm-1": 856, "its_intensity_km_per_mol": 591, "total_intensity_km_per_mol": 2796, "highest_polar_longitudinal_frequency_cm-1": 956, "lines": [{"frequency_cm-1": 58, "symmetry": "B1g", "relative_intensity": null, "raman_active": true, "kinetic_energy": "Se 44%, O 33%, Ca 23%", "motion": "shifts SeO₄ groups"}, {"frequency_cm-1": 97, "symmetry": "B3g", "relative_intensity": null, "raman_active": true, "kinetic_energy": "Se 42%, O 33%, Ca 25%", "motion": "shifts SeO₄ groups"}, {"frequency_cm-1": 101, "symmetry": "B2g", "relative_intensity": null, "raman_active": true, "kinetic_energy": "O 77%, Se 22%", "motion": "turns SeO₄ groups"}, {"frequency_cm-1": 102, "symmetry": "B3g", "relative_intensity": null, "raman_active": true, "kinetic_energy": "O 54%, Se 44%", "motion": "shifts SeO₄ groups"}, {"frequency_cm-1": 112, "symmetry": "Au", "relative_intensity": null, "raman_active": false, "kinetic_energy": "O 64%, Se 34%", "motion": "shifts SeO₄ groups"}, {"frequency_cm-1": 118, "symmetry": "B2u (∥ b)", "relative_intensity": 0, "raman_active": false, "kinetic_energy": "Se 47%, O 28%, Ca 25%", "motion": "shifts SeO₄ groups"}, {"frequency_cm-1": 121, "symmetry": "Ag", "relative_intensity": null, "raman_active": true, "kinetic_energy": "Se 46%, O 37%, Ca 17%", "motion": "shifts SeO₄ groups"}, {"frequency_cm-1": 125, "symmetry": "B1u (∥ c)", "relative_intensity": 0, "raman_active": false, "kinetic_energy": "Se 56%, O 44%", "motion": "shifts SeO₄ groups"}, {"frequency_cm-1": 125, "symmetry": "B2g", "relative_intensity": null, "raman_active": true, "kinetic_energy": "O 62%, Se 28%"}, {"frequency_cm-1": 125, "symmetry": "Ag", "relative_intensity": null, "raman_active": true, "kinetic_energy": "Se 46%, Ca 34%, O 20%", "motion": "shifts SeO₄ groups"}, {"frequency_cm-1": 126, "symmetry": "Au", "relative_intensity": null, "raman_active": false, "kinetic_energy": "O 77%, Se 17%", "motion": "turns SeO₄ groups"}, {"frequency_cm-1": 127, "symmetry": "B3u (∥ a)", "relative_intensity": 0, "raman_active": false, "kinetic_energy": "O 97%", "motion": "turns SeO₄ groups"}, {"frequency_cm-1": 150, "symmetry": "B2g", "relative_intensity": null, "raman_active": true, "kinetic_energy": "O 74%, Ca 19%", "motion": "turns SeO₄ groups"}, {"frequency_cm-1": 156, "symmetry": "B1g", "relative_intensity": null, "raman_active": true, "kinetic_energy": "O 88%", "motion": "turns SeO₄ groups"}, {"frequency_cm-1": 157, "symmetry": "Ag", "relative_intensity": null, "raman_active": true, "kinetic_energy": "O 63%, Ca 24%"}, {"frequency_cm-1": 159, "symmetry": "B1u (∥ c)", "relative_intensity": 6, "raman_active": false, "kinetic_energy": "Ca 88%"}, {"frequency_cm-1": 164, "symmetry": "Au", "relative_intensity": null, "raman_active": false, "kinetic_energy": "O 72%, Ca 24%", "motion": "turns SeO₄ groups"}, {"frequency_cm-1": 169, "symmetry": "B3g", "relative_intensity": null, "raman_active": true, "kinetic_energy": "O 69%, Se 17%", "motion": "turns SeO₄ groups"}, {"frequency_cm-1": 178, "symmetry": "B2u (∥ b)", "relative_intensity": 20, "raman_active": false, "kinetic_energy": "Ca 56%, O 37%"}, {"frequency_cm-1": 178, "symmetry": "B1g", "relative_intensity": null, "raman_active": true, "kinetic_energy": "O 67%, Ca 29%", "motion": "turns SeO₄ groups"}, {"frequency_cm-1": 185, "symmetry": "B3g", "relative_intensity": null, "raman_active": true, "kinetic_energy": "Ca 93%"}, {"frequency_cm-1": 194, "symmetry": "B3u (∥ a)", "relative_intensity": 21, "raman_active": false, "kinetic_energy": "Ca 51%, O 43%"}, {"frequency_cm-1": 203, "symmetry": "B1u (∥ c)", "relative_intensity": 0, "raman_active": false, "kinetic_energy": "O 85%", "motion": "turns SeO₄ groups"}, {"frequency_cm-1": 204, "symmetry": "B2u (∥ b)", "relative_intensity": 9, "raman_active": false, "kinetic_energy": "Ca 51%, O 39%"}, {"frequency_cm-1": 229, "symmetry": "Ag", "relative_intensity": null, "raman_active": true, "kinetic_energy": "O 49%, Ca 47%"}, {"frequency_cm-1": 237, "symmetry": "B2g", "relative_intensity": null, "raman_active": true, "kinetic_energy": "Ca 64%, O 30%"}, {"frequency_cm-1": 240, "symmetry": "Au", "relative_intensity": null, "raman_active": false, "kinetic_energy": "Ca 62%, O 31%"}, {"frequency_cm-1": 240, "symmetry": "Ag", "relative_intensity": null, "raman_active": true, "kinetic_energy": "Ca 72%, O 16%"}, {"frequency_cm-1": 245, "symmetry": "B1g", "relative_intensity": null, "raman_active": true, "kinetic_energy": "O 54%, Ca 36%"}, {"frequency_cm-1": 247, "symmetry": "B1u (∥ c)", "relative_intensity": 58, "raman_active": false, "kinetic_energy": "Ca 72%, O 22%"}, {"frequency_cm-1": 252, "symmetry": "B3u (∥ a)", "relative_intensity": 12, "raman_active": false, "kinetic_energy": "O 70%, Ca 25%", "motion": "turns SeO₄ groups"}, {"frequency_cm-1": 254, "symmetry": "B3g", "relative_intensity": null, "raman_active": true, "kinetic_energy": "Ca 61%, O 30%"}, {"frequency_cm-1": 270, "symmetry": "B2u (∥ b)", "relative_intensity": 3, "raman_active": false, "kinetic_energy": "O 52%, Ca 42%"}, {"frequency_cm-1": 270, "symmetry": "B1g", "relative_intensity": null, "raman_active": true, "kinetic_energy": "O 99%", "motion": "bends SeO₄ groups"}, {"frequency_cm-1": 291, "symmetry": "B3u (∥ a)", "relative_intensity": 0, "raman_active": false, "kinetic_energy": "O 99%", "motion": "bends SeO₄ groups"}, {"frequency_cm-1": 312, "symmetry": "B2g", "relative_intensity": null, "raman_active": true, "kinetic_energy": "O 99%", "motion": "bends SeO₄ groups"}, {"frequency_cm-1": 314, "symmetry": "Au", "relative_intensity": null, "raman_active": false, "kinetic_energy": "O 99%", "motion": "bends SeO₄ groups"}, {"frequency_cm-1": 356, "symmetry": "B3u (∥ a)", "relative_intensity": 21, "raman_active": false, "kinetic_energy": "O 75%, Se 25%", "motion": "bends SeO₄ groups"}, {"frequency_cm-1": 360, "symmetry": "B1g", "relative_intensity": null, "raman_active": true, "kinetic_energy": "O 78%, Se 22%", "motion": "bends SeO₄ groups"}, {"frequency_cm-1": 372, "symmetry": "B2u (∥ b)", "relative_intensity": 26, "raman_active": false, "kinetic_energy": "O 75%, Se 24%", "motion": "bends SeO₄ groups"}, {"frequency_cm-1": 375, "symmetry": "B1u (∥ c)", "relative_intensity": 0, "raman_active": false, "kinetic_energy": "O 80%, Se 18%", "motion": "bends SeO₄ groups"}, {"frequency_cm-1": 380, "symmetry": "Ag", "relative_intensity": null, "raman_active": true, "kinetic_energy": "O 99%", "motion": "bends SeO₄ groups"}, {"frequency_cm-1": 409, "symmetry": "B2u (∥ b)", "relative_intensity": 0, "raman_active": false, "kinetic_energy": "O 100%", "motion": "bends SeO₄ groups"}, {"frequency_cm-1": 412, "symmetry": "B3g", "relative_intensity": null, "raman_active": true, "kinetic_energy": "O 84%", "motion": "bends SeO₄ groups"}, {"frequency_cm-1": 415, "symmetry": "B3g", "relative_intensity": null, "raman_active": true, "kinetic_energy": "O 93%", "motion": "bends SeO₄ groups"}, {"frequency_cm-1": 421, "symmetry": "Ag", "relative_intensity": null, "raman_active": true, "kinetic_energy": "O 80%, Se 16%", "motion": "bends SeO₄ groups"}, {"frequency_cm-1": 422, "symmetry": "Au", "relative_intensity": null, "raman_active": false, "kinetic_energy": "O 78%, Se 17%", "motion": "bends SeO₄ groups"}, {"frequency_cm-1": 423, "symmetry": "B2g", "relative_intensity": null, "raman_active": true, "kinetic_energy": "O 78%, Se 17%", "motion": "bends SeO₄ groups"}, {"frequency_cm-1": 427, "symmetry": "B1u (∥ c)", "relative_intensity": 0, "raman_active": false, "kinetic_energy": "O 98%", "motion": "bends SeO₄ groups"}, {"frequency_cm-1": 457, "symmetry": "B1u (∥ c)", "relative_intensity": 27, "raman_active": false, "kinetic_energy": "O 69%, Se 28%", "motion": "bends SeO₄ groups"}, {"frequency_cm-1": 479, "symmetry": "B3g", "relative_intensity": null, "raman_active": true, "kinetic_energy": "O 76%, Se 21%", "motion": "bends SeO₄ groups"}, {"frequency_cm-1": 480, "symmetry": "Ag", "relative_intensity": null, "raman_active": true, "kinetic_energy": "O 77%, Se 23%", "motion": "bends SeO₄ groups"}, {"frequency_cm-1": 483, "symmetry": "B2u (∥ b)", "relative_intensity": 0, "raman_active": false, "kinetic_energy": "O 75%, Se 23%", "motion": "bends SeO₄ groups"}, {"frequency_cm-1": 855, "symmetry": "B1g", "relative_intensity": null, "raman_active": true, "kinetic_energy": "O 80%, Se 20%", "motion": "stretches Se–O antisymmetrically"}, {"frequency_cm-1": 856, "symmetry": "B3u (∥ a)", "relative_intensity": 100, "raman_active": false, "kinetic_energy": "O 80%, Se 20%", "motion": "stretches Se–O antisymmetrically"}, {"frequency_cm-1": 861, "symmetry": "B2u (∥ b)", "relative_intensity": 82, "raman_active": false, "kinetic_energy": "O 80%, Se 20%", "motion": "stretches Se–O antisymmetrically"}, {"frequency_cm-1": 863, "symmetry": "B1u (∥ c)", "relative_intensity": 0, "raman_active": false, "kinetic_energy": "O 94%", "motion": "stretches Se–O"}, {"frequency_cm-1": 866, "symmetry": "B3g", "relative_intensity": null, "raman_active": true, "kinetic_energy": "O 97%", "motion": "stretches Se–O"}, {"frequency_cm-1": 868, "symmetry": "Ag", "relative_intensity": null, "raman_active": true, "kinetic_energy": "O 96%", "motion": "stretches Se–O"}, {"frequency_cm-1": 868, "symmetry": "B2u (∥ b)", "relative_intensity": 2, "raman_active": false, "kinetic_energy": "O 99%", "motion": "stretches Se–O symmetrically"}, {"frequency_cm-1": 870, "symmetry": "B1u (∥ c)", "relative_intensity": 20, "raman_active": false, "kinetic_energy": "O 82%, Se 17%", "motion": "stretches Se–O antisymmetrically"}, {"frequency_cm-1": 874, "symmetry": "B3g", "relative_intensity": null, "raman_active": true, "kinetic_energy": "O 82%, Se 18%", "motion": "stretches Se–O antisymmetrically"}, {"frequency_cm-1": 884, "symmetry": "B2g", "relative_intensity": null, "raman_active": true, "kinetic_energy": "O 80%, Se 20%", "motion": "stretches Se–O antisymmetrically"}, {"frequency_cm-1": 886, "symmetry": "Au", "relative_intensity": null, "raman_active": false, "kinetic_energy": "O 79%, Se 20%", "motion": "stretches Se–O antisymmetrically"}, {"frequency_cm-1": 887, "symmetry": "Ag", "relative_intensity": null, "raman_active": true, "kinetic_energy": "O 79%, Se 20%", "motion": "stretches Se–O antisymmetrically"}, {"frequency_cm-1": 892, "symmetry": "Ag", "relative_intensity": null, "raman_active": true, "kinetic_energy": "O 83%, Se 17%", "motion": "stretches Se–O antisymmetrically"}, {"frequency_cm-1": 898, "symmetry": "B1u (∥ c)", "relative_intensity": 64, "raman_active": false, "kinetic_energy": "O 81%, Se 19%", "motion": "stretches Se–O antisymmetrically"}, {"frequency_cm-1": 908, "symmetry": "B3g", "relative_intensity": null, "raman_active": true, "kinetic_energy": "O 79%, Se 20%", "motion": "stretches Se–O antisymmetrically"}, {"frequency_cm-1": 920, "symmetry": "B2u (∥ b)", "relative_intensity": 0, "raman_active": false, "kinetic_energy": "O 80%, Se 20%", "motion": "stretches Se–O antisymmetrically"}]}, "structure": {"cell": {"a": 7.204, "b": 14.414, "c": 6.376}, "sites": [["Ca", "8f", 0, 0.1247, 0.1204], ["Se", "8f", 0, 0.1233, 0.6165], ["O", "8f", 0, 0.0389, 0.7899], ["O", "8f", 0, 0.2184, 0.759], ["O", "16g", 0.1786, 0.1192, 0.4563]], "relaxed_in": "r²SCAN", "starting_structure": "a calculated one from the Materials Project"}, "ground_state": {"method": "r²SCAN", "program": "dft", "energy_above_hull_meV_per_atom": 0, "magnetic_order": "none"}, "notes_on_the_results": {"notes": ["The second strongest line, at 861 cm⁻¹, is 82% as strong as the strongest, so a small error could make them change places.", "The Born charges, as means over directions and each element's atoms, are 2.62 for Ca, 3.38 for Se and −1.50 for O."]}, "run_times": {"this_property": ["r²SCAN DFPT Γ-point phonons, permittivity and Born charges with their ground state (24 atoms, 36 k-points, 36-point k-mesh for the density and further k-points of its own for the field's response): 42 s on 16 vCPUs (AMD EPYC)."]}}